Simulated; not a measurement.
{"formula": "CaPd3Ge2", "space_group": "C2/m", "property": "plasma frequency and Fermi velocity", "method": {"name": "r²SCAN", "program": "The DFT code and BoltzTraP2 26.3.1", "known_error": "In our tests on 28 metals, its plasma frequencies missed the measured ones by 13% in the median and were mostly too high, most of all in the magnets Fe and FeSn, at 1.7 and 2.6 times the measured."}, "notes": ["BoltzTraP2 interpolated the bands from 1527 irreducible k-points. The sums over the Fermi surface are at 300 K, without spin–orbit coupling. The plasma frequency is Drude's, unscreened. All electrons are taken to have one mean free path λ, which isn't calculated. Correlations that make electrons heavier are left out."], "values": {"plasma_frequency_eV": 3.23, "rms_fermi_velocity_1e5_m_per_s": 4.16, "resistivity_times_mean_free_path_1e-16_ohm_m2": 20.9, "lowest_plasma_frequency_eV": 2.11, "highest_plasma_frequency_eV": 3.84, "resistivity_times_mean_free_path_along_best_axis_1e-16_ohm_m2": 14.9, "resistivity_times_mean_free_path_along_worst_axis_1e-16_ohm_m2": 41.5}, "structure": {"cell": {"a": 16.616, "b": 4.022, "c": 10.019, "beta": 107.47}, "sites": [["Ca", "2a", 0, 0, 0], ["Ca", "4i", 0.1583, 0, 0.7008], ["Pd", "2d", 0, 0.5, 0.5], ["Pd", "4i", 0.0392, 0, 0.3281], ["Pd", "4i", 0.2168, 0, 0.3939], ["Pd", "4i", 0.3206, 0, 0.0356], ["Pd", "4i", 0.3787, 0, 0.799], ["Ge", "4i", 0.1964, 0, 0.1304], ["Ge", "4i", 0.3621, 0, 0.5454], ["Ge", "4i", 0.4602, 0, 0.2202]], "relaxed_in": "r²SCAN", "starting_structure": "a calculated one from the Alexandria database"}, "ground_state": {"method": "r²SCAN", "program": "dft", "energy_above_hull_meV_per_atom": 8, "magnetic_order": "none"}, "notes_on_the_results": {"notes": ["The plasma frequency is 3.84 eV along b, 3.49 at 5° from a and 2.11 at 5° from the normal to the ab plane, with a root mean square of 3.23. On their own k-mesh, these sums have 0.41 states per eV and atom at the Fermi level.", "The resistivity times λ is 14.9 × 10⁻¹⁶ Ω m² along b, 19.2 at 3° from a and 41.5 at 3° from the normal to the ab plane, with a harmonic mean of 20.9."]}, "run_times": {"this_property": ["r²SCAN single point with band energies, 9 runs (18 atoms, 144 k-points): from 23 s (bands at 82 k-points) to 1.7 min (bands at 509 k-points) on 16 vCPUs, summing to 8.1 min.", "BoltzTraP2, band interpolation and Boltzmann transport, 4 runs (18 atoms): from 3 s (8 bands, 82 irreducible k-points) to 10 s (9 bands, 1,527 irreducible k-points) on 4 vCPUs (Intel Xeon), summing to 19 s.", "Together these used 2.2 vCPU-hours."]}}